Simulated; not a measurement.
{"formula": "ZrAl8C7", "space_group": "R-3m", "property": "pair of antisites", "of": {"defect": "Al and Zr on each other's sites", "charge": 0}, "method": {"name": "r²SCAN supercell, relaxed in a fixed cell", "program": "dft", "known_error": "It wasn't checked against measurement; in seven tests a larger cell changed it by up to 0.34 eV, and may change it by more where the two atoms aren't neighbours or leave their sites."}, "notes": ["Two nearby atoms of unlike elements, from among Al and Zr, were exchanged in a supercell of 112 atoms that repeats every 8.8 Å, and all atoms were relaxed in the fixed cell.", "An element's sites are numbered in the order in which the structure lists them."], "caution": "The crystal's structure or ground state is in some doubt; see the notes after the results.", "structure": {"cell": {"a": 3.343, "c": 57.826}, "sites": [["Zr", "3a", 0, 0, 0], ["Al", "6c", 0, 0, 0.1839], ["Al", "6c", 0, 0, 0.2544], ["Al", "6c", 0, 0, 0.3733], ["Al", "6c", 0, 0, 0.4438], ["C", "3b", 0, 0, 0.5], ["C", "6c", 0, 0, 0.217], ["C", "6c", 0, 0, 0.3095], ["C", "6c", 0, 0, 0.4066]], "relaxed_in": "r²SCAN", "starting_structure": "a calculated one from the Materials Cloud three-dimensional crystals database, as copied in the data set Massive Atomic Diversity"}, "values": {"energy_to_exchange_two_nearby_atoms_eV": 2.62}, "ground_state": {"method": "r²SCAN", "program": "dft", "energy_above_hull_meV_per_atom": 11, "magnetic_order": "none"}, "notes_on_the_results": {"notes": ["The cheapest pair is Al3–Zr (3.01 Å), whose exchange takes 2.62 eV.", "The mean distance to the atoms that were nearest to each site goes from 2.09 to 2.17 Å with Zr on Al3's site (4 C, which end at 2.07 to 2.23 Å) and from 2.37 to 2.35 Å with Al on Zr's site (6 C, which end at 2.25 to 2.46 Å).", "A learned potential (PET-OMat) gave DFT its first guesses, and found no other low minimum by pushing the atoms around this pair, leaving aside any in which it goes back. Also relaxed: Al2–Zr (4.95 Å), 0.14 eV higher; Al4–Zr (6.67 Å), 0.17 eV higher; Al4–Zr (7.46 Å), 0.19 eV higher. Part of that comparison is only on the relaxation's coarser k-points.", "The remaining notes are on the crystal's structure and ground state.", "The ground state's bands, in r²SCAN, touch or overlap only slightly, and that functional can close a real gap."]}, "run_times": {"this_property": ["Choice of a supercell: 2 s on 16 vCPUs (AMD EPYC).", "The learned potential PET-OMat, relaxations of a supercell with an antisite pair (112 atoms, 4 defect positions): 56 s on 16 vCPUs (AMD EPYC).", "r²SCAN relaxation in a fixed cell, 5 runs (112 atoms, 18 k-points): from 63 s (5 steps) to 79 s (4 steps) on 16 vCPUs (AMD EPYC), summing to 5.7 min.", "r²SCAN single point, 11 runs: from 46 s (16 atoms, 980 k-points) to 5.4 min (112 atoms, 140 k-points) on 16 vCPUs (AMD EPYC), summing to 23 min.", "r²SCAN single point (16 atoms, 126 k-points): 16 s on 4 vCPUs (AMD EPYC).", "Together these used 8.0 vCPU-hours.", "Its runs, timed or not, include those on the perfect crystal."]}}